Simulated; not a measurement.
{"formula": "FrBrCl2", "space_group": "R-3m", "property": "refractive index and optical absorption", "method": {"name": "r²SCAN+rVV10 by independent particles, moved to HSE06's gap, without excitons, local fields, phonons or spin–orbit coupling", "program": "dft", "known_error": "In our tests on 54 crystals with direct gaps over 1.2 eV, it missed the refractive index measured below the gap by 3% on average, while Abbe numbers were about a quarter too high, and absorption near the edge was often only half the measured."}, "notes": ["Local fields, which are strong in a molecule or a molecular ion, would lower the index most along its bonds, and can halve the birefringence.", "The onsets share the error of HSE06's gap. In our tests on 150 semiconductors to which it gave 1 to 4 eV, HSE06 missed the measured gap by 0.3 eV on average, and was up to about 1 eV too narrow in ionic ones.", "Coordinates of k are in the reciprocal axes of the conventional cell.", "The remaining notes are on the crystal's structure and ground state.", "Nearly all the compounds of Fr from which the hull is built are copies of like elements' compounds, so a missing competing phase is likelier than usual.", "The gap of a halide in r²SCAN+rVV10 is typically 25 to 35% too narrow, by our tests."], "caution": "Some of these results are doubtful; see the notes after them.", "structure": {"cell": {"a": 6.23, "c": 11.828}, "sites": [["Fr", "3a", 0, 0, 0], ["Br", "3b", 0, 0, 0.5], ["Cl", "6c", 0, 0, 0.2965]], "relaxed_in": "r²SCAN+rVV10", "starting_structure": "a guess, made by putting other elements into another crystal's structure, with its cell estimated from like compounds, by learned potentials and a fit to DFT's volumes"}, "values": {"refractive_index_at_long_wavelengths": 1.91, "electronic_permittivity": 3.78, "refractive_index_at_589_nm": 1.97, "refractive_index_at_589_nm_by_polarisation": {"across c": 1.67, "along c": 2.57}, "birefringence_at_long_wavelengths": 0.765, "birefringence_at_589_nm": 0.902, "abbe_number": 19, "onset_of_direct_absorption_at_1_per_μm_eV": 3.9, "onset_above_band_gap_eV": 0.28, "onset_of_direct_absorption_at_10_per_μm_eV": 4.85, "direct_absorption_at_589_nm_per_μm": 0, "efficiency_of_an_ideal_solar_cell_0.5_μm_thick_by_direct_absorption_percent": 0.1}, "ground_state": {"method": "r²SCAN+rVV10", "program": "dft", "energy_above_hull_meV_per_atom": 0, "magnetic_order": "none"}, "notes_on_the_results": {"notes": ["Every transition is moved up by 0.98 eV, which makes the least direct gap 3.89 eV, as in HSE06. The band gap in HSE06 is 3.62 eV, and without phonons nothing is absorbed between the two.", "The transition across r²SCAN+rVV10's least direct gap, at a point near k = (0, 0.58, 0.61), is weak: its Kane energy 2|p|²/m is 0.02 eV, as a mean over polarisations (0.03 across c and 0.00 along c). The first transition at that point whose mean Kane energy is 1 eV or more lies 1.08 eV higher.", "The polarisations' onsets lie close together: their spread, from where one reaches 1 per μm to where all do, is 0.01 eV.", "Up to 11 eV, the mean ε₂, smoothed by 0.1 eV, has peaks of 0.67 at 4.2 eV, 17 at 5.0 eV and 4.4 at 10.5 eV.", "The mean indices, the absorption, its onsets and the efficiency are from n and k averaged over the three principal polarisations, whose permittivities are the eigenvalues of the complex tensor. The electronic permittivity is the mean of those eigenvalues in the static limit, and so needn't be the mean index squared.", "At photon energies where a polarisation has a negative ε₁ and an ε₂ under 0.05, it reflects light and hardly absorbs it, so its k counts as zero in the absorption, the onsets and the efficiency.", "Spin–orbit coupling, which is left out, narrows the least direct gap by 0.05 eV, and may move the onsets by as much."]}, "run_times": {"this_property": ["HSE06 single point with band energies (4 atoms, 80 k-points, bands at 3 k-points): 10 s on 16 vCPUs (Intel Xeon).", "r²SCAN+rVV10 single point with independent-particle optics, 2 runs (4 atoms, 175 k-points): 7 s (1 k-point for the optics, 11 empty bands) and 41 s (24 empty bands, k·p interpolation between the k-points) on 4 vCPUs (AMD EPYC).", "Together these used 5.9 vCPU-minutes."]}}